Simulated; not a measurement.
{"formula": "NbSbO5", "space_group": "C2/c", "property": "Bader charges", "method": {"name": "r²SCAN, with Bader's analysis of the density", "program": "our DFT code", "known_error": "In our tests on over 100 crystals, our DFT code's and VASP's mean charges of an element differed by 0.01 e in the median, and by about 0.3 e at most, in perchlorates, where our DFT code's match a calculation with all the electrons."}, "notes": ["Sites are numbered by element in the order of the structure's list, and are given only where an element's atoms differ by 0.05 e or more.", "A Bader charge is not an oxidation state: in a salt it's usually smaller, and in an alloy it also counts how the atoms share the space.", "Our own script averages the atoms' charges, and gives any maximum of the density on a bond between two like atoms of a non-metal or metalloid to those atoms.", "The values leave out spin–orbit coupling.", "The remaining notes are on the crystal's structure and ground state.", "The gap in r²SCAN is typically 20 to 30% too narrow, by our tests."], "caution": "The crystal's structure or ground state is in some doubt; see the notes after the results.", "values": {"mean_charges_e": {"Nb": 2.92, "Sb": 3.19, "O": -1.22}, "charges_of_unlike_sites_e": {"O1": -1.28, "O2": -1.24, "O3": -1.18}, "mean_basin_volumes_Å3": {"Nb": 9.1, "Sb": 8.8, "O": 13.6}}, "structure": {"cell": {"a": 8.438, "b": 6.194, "c": 7.24, "beta": 115.18}, "sites": [["Nb", "4e", 0, 0.4706, 0.25], ["Sb", "4a", 0, 0, 0], ["O", "4e", 0, 0.1238, 0.25], ["O", "8f", 0.0139, 0.3111, 0.9551], ["O", "8f", 0.2472, 0.4673, 0.3657]], "relaxed_in": "r²SCAN", "starting_structure": "a calculated one from the Alexandria database"}, "ground_state": {"method": "r²SCAN", "program": "our DFT code", "energy_above_hull_meV_per_atom": 23, "magnetic_order": "none"}, "notes_on_the_results": {"notes": ["The remaining notes are on the crystal's structure and ground state.", "The crystal lies 23 meV per atom above another structure of this formula, one from our own calculations in space group P-1."]}, "run_times": {"this_property": ["Our DFT code, r²SCAN single point with Bader charges (14 atoms, 245 k-points): 28 s on 4 vCPUs (AMD EPYC)."]}}